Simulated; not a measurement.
{"title": "Ge in place of Ga, by its depth in GaAs(110)", "sort": "surface segregation", "process": "epitaxy on GaAs from the vapour, or its doping, pretreatment or contamination", "equation": "Ge (deep) + Ga (shallow) → Ge (shallow) + Ga (deep)", "surface": "GaAs(110): unreconstructed, and the face of cleavage rather than the usual one of growth. It is clean.", "series": [{"series": "surface segregation, as the dopant changes (its sublattice: cation sites; crystal: GaAs; face: (110); cover: none)", "what_changes": "the dopant", "here": "Ge"}, {"series": "surface segregation, as the face changes (dopant: Ge; its sublattice: cation sites; crystal: GaAs; cover: none)", "what_changes": "the face", "here": "(110)"}, {"series": "surface segregation, as the crystal changes (dopant: Ge; its sublattice: cation sites; face: (110); cover: none)", "what_changes": "the crystal", "here": "GaAs"}], "method": {"slab": "The slab has 9 atomic layers, and was built at the bulk's r²SCAN+rVV10 lattice constants. Its lowest layer is held, as is the underside's ending of H. The top's reconstruction and cover were chosen, and weren't tested against others. The dopant was relaxed from the lattice's sites, and from those with four neighbours in the lattice also with one bond stretched. No other form, such as an interstitial, was searched for. For this record DFT relaxed all but the 24 held atoms of the slab's 120 (Ga₅₃GeAs₅₄H₁₂), in a periodic cell of 11.98 by 11.30 Å at 90° (1.35 nm²) that is 30 Å high.", "dft": "Plane-wave PAW DFT in our DFT code, with a cutoff of 510 eV (around which the plane waves fade out), a 2×2 mesh of k-points shifted from Γ by 0.5 and 0.5 of a step, Gaussian smearing of 0.02 eV and a dipole correction. Structures were converged on r²SCAN+rVV10's own forces, to 0.03 eV/Å unless a doubt says otherwise, by our optimiser, in which a learned potential only chooses the next point. Each energy is then a single point with a search for lower electronic states, magnetic ones included. The values in HSE06-D3(BJ), rev-vdW-DF2 and RPBE are such single points on r²SCAN+rVV10's structures, and not those methods' own minima or saddles. RPBE has no dispersion term, so can put a state that dispersion binds, as it does a large adsorbed molecule, far too high. The values on a finer k-mesh are single points on the same structures.", "search": "Each slab was relaxed by DFT from the built lattice, with no search for rebuilt forms, so a lower form may exist.", "warnings": "The optimiser's points go through the program's interface for dynamics, which can warn of a trajectory's energy whenever the search jumps to an unrelated structure. A real change of electronic state at a given structure shows against its single point, and is then listed as a doubt."}, "known_errors": ["This sort of step missed our check against measurements. Against 6 measured segregation enthalpies on Si(001) and Ge(001), r²SCAN+rVV10 was off by 0.29 eV on average (53% of their mean size), and too low in 4. On the same structures the error was 0.30 eV (53%) in HSE06-D3(BJ), 0.26 eV (47%) in rev-vdW-DF2, 0.28 eV (51%) in RPBE. Of 9 differences over 0.3 eV between those cases, r²SCAN+rVV10 had the right sign in 8, and was off by 0.39 eV (72%) on average. The references are all one laboratory's, from growth that may not have reached equilibrium, and no compound was checked.", "On our structures, mostly of non-metals, VASP's single points repeated 133 of r²SCAN+rVV10's barriers to 0.008 eV on average (1% of their mean size), and 159 reaction energies to 0.012 eV (1%). A finer k-mesh moved such values by under 0.01 eV on average (under 1%), and by 0.17 eV at most.", "Segregation energies can depend more on the k-mesh than that average, where the dopant gives a carrier. A dopant can also give its carrier to the surface's own states, and its energy then needn't have levelled off by the deep reference's layer.", "Energies are electronic ones, extrapolated to no smearing, with no zero-point, thermal or entropy terms and no spin–orbit coupling. They hold for this slab and coverage, and the slab's size wasn't varied for this case."], "values": [{"quantity": "segregation energy to the top atomic layer", "definition": "The neutral slab's energy with the Ge atom there, less that with it in the sixth atomic layer, so it's negative where the shallower site is favoured. There is one Ge atom to 135 Å² of the face, so neither state is the dilute bulk's.", "eV": {"r²SCAN+rVV10": -0.89, "HSE06-D3(BJ)": -0.98, "rev-vdW-DF2": -0.64, "RPBE": -0.66, "r²SCAN+rVV10 on a finer k-mesh": -0.83}, "agreement": "The slab's 3 methods with dispersion agree on the sign, and span 0.34 eV, or 38% of r²SCAN+rVV10's value. RPBE, without dispersion, has the same sign as r²SCAN+rVV10."}, {"quantity": "segregation energy to the second atomic layer", "definition": "As for the value before, at this site.", "eV": {"r²SCAN+rVV10": -0.26, "HSE06-D3(BJ)": -0.33, "rev-vdW-DF2": -0.13, "RPBE": -0.11, "r²SCAN+rVV10 on a finer k-mesh": -0.25}, "agreement": "The slab's 3 methods with dispersion agree on the sign, and span 0.20 eV, or 77% of r²SCAN+rVV10's value. RPBE, without dispersion, has the same sign as r²SCAN+rVV10."}, {"quantity": "segregation energy to the third atomic layer", "definition": "As for the value before, at this site.", "eV": {"r²SCAN+rVV10": -0.2, "HSE06-D3(BJ)": -0.19, "rev-vdW-DF2": -0.17, "RPBE": -0.19, "r²SCAN+rVV10 on a finer k-mesh": -0.15}, "agreement": "The slab's 3 methods with dispersion agree on the sign, and span 0.03 eV, or 15% of r²SCAN+rVV10's value. RPBE, without dispersion, has the same sign as r²SCAN+rVV10."}, {"quantity": "segregation energy to the fourth atomic layer", "definition": "As for the value before, at this site.", "eV": {"r²SCAN+rVV10": -0.06, "HSE06-D3(BJ)": -0.1, "rev-vdW-DF2": 0.02, "RPBE": 0.04, "r²SCAN+rVV10 on a finer k-mesh": -0.08}, "agreement": "The slab's 3 methods with dispersion lie on both sides of zero, and span 0.12 eV. RPBE, without dispersion, has the opposite sign to r²SCAN+rVV10."}], "notes": ["HSE06-D3(BJ)'s values are less sure, since the program warned of the state “Ge in the second atomic layer” and the state “Ge in the fourth atomic layer” (gap may close)."], "states": {"about": "All of these are r²SCAN+rVV10's, unless a key names another method. An atom's number is its place in the cell, and a bonded neighbour is any atom within about 1.3 times the sum of the covalent radii, which at a saddle can be a mere contact. Atoms' moments are Hirshfeld's. A slab's gap and edges are those of the whole thin slab at its k-points, surface states and underside included, so they aren't the material's own. Those points omit Γ, so they can overstate even the slab's gap, and serve only to compare states. The dipole is the whole cell's, and is positive where its positive end is on top.", "each": [{"state": "Ge in the top atomic layer", "formula": "Ga₅₃GeAs₅₄H₁₂", "forms_relaxed_by_dft": 1, "bonded_neighbours_Å": {"Ge5": "As17 2.45, As3 2.47, As2 2.47"}, "bader_charges_e": {"Ge5": 0.37}, "moments_muB": {"cell": 1.0, "Ge5": 0.5}, "gap_eV": {"r²SCAN+rVV10": 0.92, "HSE06-D3(BJ)": 1.26}, "band_edges_from_the_vacuum_eV": {"r²SCAN+rVV10": {"highest_filled": -5.17, "lowest_empty": -4.24}, "HSE06-D3(BJ)": {"highest_filled": -5.29, "lowest_empty": -4.04}}, "dipole_e_Å": -0.16, "positions_Å": "As2 4.03 1.19 23.46; As3 7.95 1.19 23.46; Ge5 5.99 2.65 23.15; As17 5.99 4.14 21.20"}, {"state": "Ge in the second atomic layer", "formula": "Ga₅₃GeAs₅₄H₁₂", "forms_relaxed_by_dft": 2, "bonded_neighbours_Å": {"Ge14": "As2 2.43, As26 2.46, As23 2.47, As22 2.47"}, "bader_charges_e": {"Ge14": 0.49}, "moments_muB": {"cell": 1.0}, "gap_eV": {"r²SCAN+rVV10": 0.22, "HSE06-D3(BJ)": 0.35}, "band_edges_from_the_vacuum_eV": {"r²SCAN+rVV10": {"highest_filled": -4.05, "lowest_empty": -3.84}, "HSE06-D3(BJ)": {"highest_filled": -3.97, "lowest_empty": -3.63}}, "dipole_e_Å": -0.17, "positions_Å": "As2 4.00 1.11 23.41; Ge14 3.99 -0.06 21.28; As22 1.98 -1.49 21.21; As23 6.00 -1.49 21.21; As26 3.99 1.33 19.25"}, {"state": "Ge in the third atomic layer", "formula": "Ga₅₃GeAs₅₄H₁₂", "forms_relaxed_by_dft": 2, "bonded_neighbours_Å": {"Ge29": "As17 2.47, As27 2.48, As26 2.48, As41 2.49"}, "bader_charges_e": {"Ge29": 0.49}, "moments_muB": {"cell": 1.0, "Ga5": 0.28}, "gap_eV": {"r²SCAN+rVV10": 0.35, "HSE06-D3(BJ)": 0.49}, "band_edges_from_the_vacuum_eV": {"r²SCAN+rVV10": {"highest_filled": -4.25, "lowest_empty": -3.9}, "HSE06-D3(BJ)": {"highest_filled": -4.17, "lowest_empty": -3.68}}, "dipole_e_Å": -0.26, "positions_Å": "As17 5.99 4.11 21.33; As26 3.99 1.30 19.31; As27 7.99 1.30 19.31; Ge29 5.99 2.77 19.25; As41 5.99 4.17 17.18"}, {"state": "Ge in the fourth atomic layer", "formula": "Ga₅₃GeAs₅₄H₁₂", "forms_relaxed_by_dft": 2, "bonded_neighbours_Å": {"Ge38": "As26 2.46, As47 2.46, As46 2.46, As50 2.47"}, "bader_charges_e": {"Ge38": 0.51}, "moments_muB": {"cell": 1.0}, "gap_eV": {"r²SCAN+rVV10": 0.14, "HSE06-D3(BJ)": 0.26}, "band_edges_from_the_vacuum_eV": {"r²SCAN+rVV10": {"highest_filled": -4.07, "lowest_empty": -3.94}, "HSE06-D3(BJ)": {"highest_filled": -4.0, "lowest_empty": -3.74}}, "dipole_e_Å": -0.4, "positions_Å": "As26 3.99 1.31 19.29; Ge38 3.99 -0.08 17.27; As46 1.99 -1.51 17.25; As47 6.00 -1.51 17.25; As50 3.99 1.34 15.24"}, {"state": "Ge in the sixth atomic layer", "formula": "Ga₅₃GeAs₅₄H₁₂", "forms_relaxed_by_dft": 2, "bonded_neighbours_Å": {"Ge62": "As70 2.51, As71 2.51, As50 2.52, As74 2.53"}, "bader_charges_e": {"Ge62": 0.47}, "moments_muB": {"cell": 1.0, "Ge62": 0.12, "As74": 0.11}, "gap_eV": {"r²SCAN+rVV10": 0.13, "HSE06-D3(BJ)": 0.23}, "band_edges_from_the_vacuum_eV": {"r²SCAN+rVV10": {"highest_filled": -3.93, "lowest_empty": -3.81}, "HSE06-D3(BJ)": {"highest_filled": -3.82, "lowest_empty": -3.59}}, "dipole_e_Å": -0.2, "positions_Å": "As50 3.99 1.36 15.34; Ge62 4.00 -0.07 13.27; As70 1.96 -1.54 13.29; As71 6.03 -1.54 13.29; As74 3.99 1.37 11.19"}]}, "run_times": ["r²SCAN+rVV10 relaxation in our DFT code, with the learned potential PET-MAD choosing the steps, 9 runs (120 atoms): 321 to 1,631 s each on 32 vCPUs (AMD EPYC, Intel Xeon).", "r²SCAN+rVV10 single point in our DFT code, with a search for lower electronic states, 9 runs (120 atoms): 185 to 412 s each on 32 vCPUs (AMD EPYC, Intel Xeon).", "rev-vdW-DF2 single point in our DFT code, with a search for lower electronic states, 5 runs (120 atoms): 169 to 363 s each on 32 vCPUs (AMD EPYC).", "RPBE single point in our DFT code, with a search for lower electronic states, 5 runs (120 atoms): 134 to 343 s each on 32 vCPUs (AMD EPYC, Intel Xeon).", "HSE06-D3(BJ) single point in our DFT code, with a search for lower electronic states, 5 runs (120 atoms): 716 to 1,028 s each on 60 vCPUs (AMD EPYC).", "r²SCAN+rVV10 single point in our DFT code, with a search for lower electronic states, 5 runs (120 atoms): 631 to 1,069 s each on 60 vCPUs (AMD EPYC)."]}